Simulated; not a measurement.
{"film": "amorphous In–Zn oxide (In:Zn = 1:1)", "defect": "one H in an oxygen vacancy", "method": "Plane-wave PAW DFT in VASP 6.6.1, with the potentials In_d, Ga_d_GW, Zn, O and H, at 450 eV, in a periodic amorphous cell of about 72 metal atoms, made self-consistent at the one k-point (¼, ¼, ¼). Each run begins with a rough one in PBEsol, which in a charged cell gives a BRMIX warning, as it starts from neutral atoms. Every run is a single point at a structure that r²SCAN relaxed in our DFT code, in a cell that a learned potential had quenched. A defect's structure is a minimum from a search about one site. It needn't be the lowest there, nor its charge the stable one. The cell has one defect for about 100 O, and a uniform background cancels any charge. Its O are matched to the perfect film's by the least movement, which also names any vacant site, and a distance from the defect is from the nearest of that site and its H. r²SCAN and LAK are meta-GGAs, and HSE06 is a screened hybrid. A shift is a core electron's binding energy, as XPS sees it, less its element's mean in the perfect cell. An initial-state shift has no hole, and is that of the depth of r²SCAN's 1s level, for the metals too. A shift with the hole comes from the cost in total energy of taking an electron from one atom's O 1s, In 3d, Ga 2p or Zn 2p shell and out of the cell, while the valence electrons relax, without spin, and the atoms and the other core electrons are held. That cost less the 1s level's depth is set against its mean over eight O, or two atoms of that metal, drawn at random from the perfect cell, and the difference is added to the initial-state shift. A defect's cell is aligned with the perfect one on the levels of the half of the atoms that lie furthest from the defect. The atoms described are any hydroxyl's O, the nearest metal to any H on metal and, where electrons are trapped, the nearby metal or pair of metals whose spheres gain most s electrons in r²SCAN. Beside an H, those must also match the metals that hold the electrons in our DFT code. If that leaves no O or no metal, the most changed one is added, which is that within 4 Å whose 1s level the defect moves most, up or down. In, Ga and Zn count as bonded to O within 2.65, 2.35 and 2.5 Å, and to H within 2.45, 2.2 and 2.25, and H to O within 1.3.", "film's_making": "The film is modelled by 7 cubic, periodic and stoichiometric cells of 162 atoms, with no surface and no hydrogen of their own. A learned potential cooled each from a melt, at 10 K/ps from 1,900 to 700 K, at no pressure. 5 more of this film's cells were dropped for beginning to crystallise. r²SCAN relaxed the cells to zero pressure, though a cube keeps a shear stress of about 1 GPa, and aged them: it put a vacancy (neutral, and +2) or a proton at each O, or a hydride beside each metal atom, relaxed, undid that and relaxed again, and kept any form that was over 0.04 eV lower with no O–O or metal–metal bond. A wider search can still find lower ones. A sputtered or ALD film isn't made so, and its structure may differ.", "known_errors": "An initial-state shift can have the wrong sign beside a defect: in our first 450 or so defects, r²SCAN's hole added 0.4 to 1.0 eV at a hydroxyl, and took 0.3 to 1.0 eV from a metal with trapped electrons, 0.2 ± 0.1 from a hydride's metal and 0.1 ± 0.2 from an O beside a vacancy. Beside a charged defect that was alone, with no free carriers, the shifts would be roughly 0.2 eV higher for each positive charge and lower for each negative one, which can be 100% of them, and that isn't added. The few drawn atoms leave the zero of the shifts with a hole unsure by about 0.04 eV, or 8% of a shift of 0.5 eV. In five defects' cells, a cutoff of 600 eV or four k-points moved r²SCAN's shifts by at most 0.01 eV, or 2% of their mean size. Between gases, such shifts were within about 5% of those of PySCF with all electrons, though each metal had only two or three gases. No larger cell was tried, and no second code has repeated a film.", "lab_check": "Against hydroxyls' measured O 1s shifts in eight crystalline hydroxides and oxyhydroxides, r²SCAN's were 14% (0.16 eV) off on average, mostly too small, which passes our bar of 25%. LAK's and HSE06's were 12% off. In amorphous InGaZnO₄, ZnGa₂O₄ and ZnAl₂O₄, seven separations of O 1s from a metal's line, less the same in that metal's own oxide, were 92% (0.23 eV) off in r²SCAN, which misses that bar, though the sources themselves scatter by 0.1 to 0.3 eV. The shifts of metal–metal bonds in GaSe and InSe had the right sign and were 33% too small, but are too few for a test. No shift at a vacancy or a hydride was checked.", "series": "XPS shifts: single H atoms in oxygen vacancies in amorphous In–Zn oxide (In:Zn = 1:1)", "cell": {"name": "cell 3, site 90", "atoms_with_no_defect": "In36 Zn36 O90", "side_Å": 12.68, "film's_density_g/cm³": 6.32}, "charge": "−1", "hydrogen_is": "H on metal", "metals_about_the_vacant_site_in_the_perfect_film": "InZn3", "atoms_within_4_Å_of_the_defect_or_described_below,_by_their_numbers_in_this_cell,_xyz_in_Å": "the vacant site: -1.11 -0.26 -2.05; H 161: 0.00 0.00 0.00; In 34: 0.25 -0.91 -1.79; Zn 46: -0.23 -0.01 1.59; Zn 66: -2.27 -1.20 -2.96; Zn 64: -2.20 0.48 -0.75; Zn 59: 0.78 1.93 -0.20; Zn 69: -1.45 1.95 -2.99; O 143: 1.08 -2.19 -0.08; O 112: 1.68 0.84 -1.57; O 113: -2.40 0.41 -4.10; O 130: -2.25 0.28 1.18; O 75: 0.98 1.52 1.81; O 86: -1.11 2.09 -1.01; O 104: 0.91 -0.14 -4.17; O 142: -4.05 0.55 -1.49; O 91: -0.02 -1.40 2.87; O 101: -1.54 -2.31 -4.49; O 88: -1.41 -3.51 -1.34; O 81: 1.11 -2.64 -2.89; O 129: -3.89 -2.15 -2.40; In 0: -0.41 -3.31 0.78; In 20: -0.77 -0.02 -5.47; O 93: 3.44 -0.04 0.98; O 106: 0.15 2.89 -3.61; In 32: -0.62 -3.78 -3.43; In 11: 3.00 -2.14 1.02; In 33: 3.66 0.11 -1.12; Zn 42: -2.52 1.83 2.27; In 31: -3.33 -3.08 -0.59; In 14: 1.96 1.68 -3.54; O 128: -2.37 -2.87 1.26; Zn 43: -4.48 1.45 -3.21; O 146: -3.17 2.85 -3.42", "about_this_form": ["In r²SCAN this form's highest filled level lies over the conduction edge or within 0.3 eV of it, so in a larger cell the band may take its electrons.", "Its H is bonded as at charge +1, and metals nearby trap the two further electrons. Except in Ga-rich films with no In, such forms nearly always lie over their site's form at +1 in HSE06, even with the Fermi level at the conduction edge."], "atoms": [{"line": "O 1s of atom 113", "is": "the most changed O within 4 Å", "neighbours_(and_how_many_O_each_metal_has)": "Zn at 1.97 Å (3 O), Zn at 2.13 Å (5 O), Zn at 2.13 Å (4 O), In at 2.17 Å (6 O), Zn at 2.50 Å (5 O)", "from_the_defect_Å": 2.51, "in_the_perfect_film": "Zn at 1.95 Å (4 O), Zn at 1.97 Å (5 O), Zn at 2.16 Å (5 O), In at 2.17 Å (6 O)", "moved_from_there_Å": 0.38, "initial-state_shift_in_r²SCAN_eV": 0.0, "of_which_the_change_from_the_perfect_film_eV": 0.64, "shift_with_the_hole_eV": {"r²SCAN": -0.26, "LAK": -0.31, "HSE06": -0.27}}, {"line": "Zn 2p of atom 46", "is": "the nearest metal to an H on metal", "neighbours": "O at 1.91, 1.96 and 2.07 Å; H at 1.60 Å; nearest metal Zn at 2.82 Å", "from_the_defect_Å": 1.6, "in_the_perfect_film": "O at 1.93, 1.93, 2.04 and 2.06 Å; nearest metal Zn at 2.99 Å", "moved_from_there_Å": 0.24, "initial-state_shift_in_r²SCAN_eV": 0.41, "of_which_the_change_from_the_perfect_film_eV": 0.35, "shift_with_the_hole_eV": {"r²SCAN": -0.1, "LAK": -0.17, "HSE06": -0.12}}, {"line": "In 3d of atom 34", "is": "a metal with a share of the trapped electrons", "neighbours": "O at 2.22, 2.27, 2.29 and 2.58 Å; H at 2.02 Å; nearest metal Zn at 2.79 Å", "from_the_defect_Å": 1.53, "in_the_perfect_film": "O at 2.14, 2.15, 2.20, 2.20, 2.30 and 2.32 Å; nearest metal Zn at 3.13 Å", "moved_from_there_Å": 0.65, "s_electrons_gained_in_r²SCAN": 0.14, "initial-state_shift_in_r²SCAN_eV": 0.63, "of_which_the_change_from_the_perfect_film_eV": 0.57, "shift_with_the_hole_eV": {"r²SCAN": 0.03, "LAK": -0.01, "HSE06": -0.03}}, {"line": "Zn 2p of atom 66", "is": "a metal with a share of the trapped electrons", "neighbours": "O at 1.97, 1.97 and 2.03 Å; nearest metal Zn at 2.77 Å", "from_the_defect_Å": 1.75, "in_the_perfect_film": "O at 1.93, 1.95, 2.00 and 2.04 Å; nearest metal In at 3.01 Å", "moved_from_there_Å": 0.28, "s_electrons_gained_in_r²SCAN": 0.05, "initial-state_shift_in_r²SCAN_eV": 0.64, "of_which_the_change_from_the_perfect_film_eV": 0.89, "shift_with_the_hole_eV": {"r²SCAN": -0.08, "LAK": -0.16, "HSE06": -0.1}}], "other_atoms_within_4_Å": {"columns": "the atom (and its neighbours), its distance from the defect in Å, its initial-state shift in r²SCAN, and the change in that from the perfect film, in eV", "rows": ["Zn 64 (3 O, was 4 O) 1.85 0.73 0.76", "Zn 59 (4 O and 1 H, was 4 O) 2.09 0.36 0.27", "Zn 69 (4 O) 2.43 0.48 0.29", "O 143 (In4, was In3Zn) 2.44 -0.05 -0.58", "O 112 (In3Zn) 2.44 0.45 0.10", "O 130 (Zn4) 2.55 0.14 -0.18", "O 75 (InZn3) 2.56 -0.11 -0.01", "O 86 (InZn3) 2.57 -0.07 0.32", "O 104 (In3Zn) 2.93 0.13 -0.17", "O 142 (InZn3) 3.10 0.32 0.28", "O 91 (In2Zn) 3.20 0.25 0.35", "O 101 (In3Zn) 3.22 -0.18 -0.12", "O 88 (In4) 3.34 -0.14 0.02", "O 81 (In3Zn) 3.36 0.28 -0.03", "O 129 (In2Zn2) 3.38 0.07 0.05", "In 0 (5 O) 3.43 0.18 -0.13", "In 20 (6 O) 3.44 -0.04 -0.10", "O 93 (In3Zn) 3.58 0.26 0.44", "O 106 (In2Zn2) 3.74 0.06 -0.03", "In 32 (5 O) 3.81 -0.14 0.06", "In 11 (6 O) 3.83 -0.01 0.20", "In 33 (5 O, was 6 O) 3.83 0.15 0.34", "Zn 42 (4 O) 3.85 0.02 0.00", "In 31 (5 O) 3.87 -0.12 0.12", "In 14 (6 O) 3.93 0.09 -0.01", "O 128 (In2Zn) 3.93 -0.38 0.15", "Zn 43 (5 O) 3.96 0.01 0.28", "O 146 (Zn4) 3.97 -0.04 0.15"]}, "initial-state_shifts_in_r²SCAN_of_the_cell's_89_O": {"mean_change_from_the_perfect_film_of_the_17_within_4_Å_eV": 0.08, "greatest_eV": {"here": 0.7, "at_the_same_sites_in_the_perfect_film": 0.83}, "number_over_+0.8_eV": {"here": 0, "at_the_same_sites_in_the_perfect_film": 1}}, "rough_addition_to_the_shifts_beside_the_defect_if_it_were_alone,_with_no_background_or_free_carriers,_as_a_point_charge_in_the_film's_calculated_static_permittivity_eV": -0.18, "mean_seconds_for_one_hole_on_16_vCPUs,_with_the_last_two_starting_from_r²SCAN's_orbitals": {"the start in PBEsol": 197, "r²SCAN": 460, "LAK": 521, "HSE06": 2044}, "run_times": ["r²SCAN ground state, with core levels and field gradients, in VASP, 2 runs (162 atoms): 647 to 681 s each on 16 vCPUs (AMD EPYC).", "single points with a core hole in r²SCAN, then LAK, then HSE06, in VASP, 4 runs (162 atoms): 2,238 to 3,908 s each on 16 vCPUs (AMD EPYC, Intel Xeon).", "LAK ground state, with core levels and field gradients, in VASP (162 atoms): 885 s on 16 vCPUs (Intel Xeon).", "HSE06 ground state, with core levels and field gradients, in VASP (162 atoms): 2,588 s on 16 vCPUs (AMD EPYC)."]}